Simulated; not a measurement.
{"series": "Ions by the loss of OEt from La(OEt)2X, in the gas", "what_changes": "the ligand X", "about": "These values are gathered from the members' own records, and the series may have further members that aren't given here. A pair of members is compared in the methods that have both. The methods disagree on it if two put it in opposite orders, each by more than any stated margin, and it's otherwise too close to tell if one is within that margin. Signs are counted likewise. A percentage is null where the mean size is within the margin. Agreement between methods doesn't show that they're right.", "quantities": [{"quantity": "the threshold at 0 K of dissociative attachment, with the electron on what is lost, in eV", "methods_and_checks": ["A threshold is the least energy that an electron has to bring for the parts at rest, with no barrier or resonance calculated, and a negative one means that the step gives out energy. Single points in PySCF, in a triple-zeta basis with diffuse functions (quadruple zeta for CCSD(T)), on ωB97X-D3(BJ) structures, with a shared spin–orbit shift and, unless the value is vertical, zero-point energy. A member may never have been made. Each ion has the lowest form that any start reached. Other isomers weren't searched for, and may lie lower. Thresholds of attachment aren't checked against measurements."], "members": [{"member": "e⁻ + LaH(OEt)2 → LaH(OEt) + OEt⁻ (X = H)", "ωB97M-V": 3.27, "PBE0-D3(BJ)": 3.09, "r²SCAN-D4": 3.02, "B2GP-PLYP-D3(BJ)": 3.18, "CCSD(T)": 3.21}, {"member": "e⁻ + La(NH2)(OEt)2 → La(NH2)(OEt) + OEt⁻ (X = NH2, amido)", "ωB97M-V": 3.16, "PBE0-D3(BJ)": 2.98, "r²SCAN-D4": 2.92, "B2GP-PLYP-D3(BJ)": 3.07, "CCSD(T)": 3.07}, {"member": "e⁻ + La(OH)(OEt)2 → La(OH)(OEt) + OEt⁻ (X = OH, hydroxo)", "ωB97M-V": 3.1, "PBE0-D3(BJ)": 2.92, "r²SCAN-D4": 2.86, "B2GP-PLYP-D3(BJ)": 3.0, "CCSD(T)": 3.02}, {"member": "e⁻ + La(OEt)3 → La(OEt)2 + OEt⁻ (X = OEt, ethoxo)", "ωB97M-V": 3.08, "PBE0-D3(BJ)": 2.9, "r²SCAN-D4": 2.84, "B2GP-PLYP-D3(BJ)": 2.99}], "agreement": {"margin": 0.05, "all methods": {"on_each_member's_sign": {"agree": 4, "disagree": 0}, "on_each_pair's_order": {"agree": 4, "disagree": 0, "too_close_to_tell": 2}}, "PBE0-D3(BJ) against ωB97M-V": {"on_each_member's_sign": {"agree": 4, "disagree": 0}, "on_each_pair's_order": {"agree": 5, "disagree": 0, "too_close_to_tell": 1}, "mean_difference": -0.18, "mean_absolute_difference_as_percent_of_the_mean_size": 5.7, "mean_absolute_difference_in_changes_between_members_as_percent_of_their_mean_size": 0.0}, "r²SCAN-D4 against ωB97M-V": {"on_each_member's_sign": {"agree": 4, "disagree": 0}, "on_each_pair's_order": {"agree": 5, "disagree": 0, "too_close_to_tell": 1}, "mean_difference": -0.243, "mean_absolute_difference_as_percent_of_the_mean_size": 7.7, "mean_absolute_difference_in_changes_between_members_as_percent_of_their_mean_size": 4.8}, "B2GP-PLYP-D3(BJ) against ωB97M-V": {"on_each_member's_sign": {"agree": 4, "disagree": 0}, "on_each_pair's_order": {"agree": 5, "disagree": 0, "too_close_to_tell": 1}, "mean_difference": -0.0925, "mean_absolute_difference_as_percent_of_the_mean_size": 2.9, "mean_absolute_difference_in_changes_between_members_as_percent_of_their_mean_size": 4.8}, "CCSD(T) against ωB97M-V": {"on_each_member's_sign": {"agree": 3, "disagree": 0}, "on_each_pair's_order": {"agree": 2, "disagree": 0, "too_close_to_tell": 1}, "mean_difference": -0.0767, "mean_absolute_difference_as_percent_of_the_mean_size": 2.4, "mean_absolute_difference_in_changes_between_members_as_percent_of_their_mean_size": 17.6}}}, {"quantity": "the threshold at 0 K of dissociative ionisation, in eV", "methods_and_checks": ["A threshold is the least energy that an electron has to bring for the parts at rest, with no barrier or resonance calculated, and a negative one means that the step gives out energy. Single points in PySCF, in a triple-zeta basis with diffuse functions (quadruple zeta for CCSD(T)), on ωB97X-D3(BJ) structures, with a shared spin–orbit shift and, unless the value is vertical, zero-point energy. A member may never have been made. Each ion has the lowest form that any start reached. Other isomers weren't searched for, and may lie lower. The check that follows covers only the members that are marked as within it. On 16 measured thresholds of dissociative ionisation (of halomethanes, three hydrides and three carbonyls), ωB97M-V is off by a mean of 0.25 eV (2.1%), which passes the limit of 3% that was set beforehand, as do its trends."], "members": [{"member": "e⁻ + LaH(OEt)2 → LaH(OEt)⁺ + OEt + 2 e⁻ (X = H)", "note": "OEt keeps 1 imaginary mode, of up to 64i cm⁻¹, which pushing the atoms that way didn't remove.", "ωB97M-V": 9.82, "PBE0-D3(BJ)": 9.65, "r²SCAN-D4": 9.62, "B2GP-PLYP-D3(BJ)": 9.87, "CCSD(T)": 9.92}, {"member": "e⁻ + La(NH2)(OEt)2 → La(NH2)(OEt)⁺ + OEt + 2 e⁻ (X = NH2, amido)", "note": "OEt keeps 1 imaginary mode, of up to 64i cm⁻¹, which pushing the atoms that way didn't remove.", "ωB97M-V": 9.39, "PBE0-D3(BJ)": 9.21, "r²SCAN-D4": 9.15, "B2GP-PLYP-D3(BJ)": 9.45, "CCSD(T)": 9.5}, {"member": "e⁻ + La(OH)(OEt)2 → La(OH)(OEt)⁺ + OEt + 2 e⁻ (X = OH, hydroxo)", "note": "OEt keeps 1 imaginary mode, of up to 64i cm⁻¹, which pushing the atoms that way didn't remove.", "ωB97M-V": 9.41, "PBE0-D3(BJ)": 9.24, "r²SCAN-D4": 9.19, "B2GP-PLYP-D3(BJ)": 9.48, "CCSD(T)": 9.53}, {"member": "e⁻ + La(OEt)3 → La(OEt)2⁺ + OEt + 2 e⁻ (X = OEt, ethoxo)", "note": "OEt keeps 1 imaginary mode, of up to 64i cm⁻¹, which pushing the atoms that way didn't remove.", "ωB97M-V": 9.3, "PBE0-D3(BJ)": 9.12, "r²SCAN-D4": 9.07, "B2GP-PLYP-D3(BJ)": 9.35}], "agreement": {"margin": 0.05, "all methods": {"on_each_member's_sign": {"agree": 4, "disagree": 0}, "on_each_pair's_order": {"agree": 5, "disagree": 0, "too_close_to_tell": 1}}, "PBE0-D3(BJ) against ωB97M-V": {"on_each_member's_sign": {"agree": 4, "disagree": 0}, "on_each_pair's_order": {"agree": 5, "disagree": 0, "too_close_to_tell": 1}, "mean_difference": -0.175, "mean_absolute_difference_as_percent_of_the_mean_size": 1.8, "mean_absolute_difference_in_changes_between_members_as_percent_of_their_mean_size": 2.5}, "r²SCAN-D4 against ωB97M-V": {"on_each_member's_sign": {"agree": 4, "disagree": 0}, "on_each_pair's_order": {"agree": 5, "disagree": 0, "too_close_to_tell": 1}, "mean_difference": -0.223, "mean_absolute_difference_as_percent_of_the_mean_size": 2.3, "mean_absolute_difference_in_changes_between_members_as_percent_of_their_mean_size": 8.2}, "B2GP-PLYP-D3(BJ) against ωB97M-V": {"on_each_member's_sign": {"agree": 4, "disagree": 0}, "on_each_pair's_order": {"agree": 5, "disagree": 0, "too_close_to_tell": 1}, "mean_difference": 0.0575, "mean_absolute_difference_as_percent_of_the_mean_size": 0.6, "mean_absolute_difference_in_changes_between_members_as_percent_of_their_mean_size": 4.4}, "CCSD(T) against ωB97M-V": {"on_each_member's_sign": {"agree": 3, "disagree": 0}, "on_each_pair's_order": {"agree": 2, "disagree": 0, "too_close_to_tell": 1}, "mean_difference": 0.11, "mean_absolute_difference_as_percent_of_the_mean_size": 1.2, "mean_absolute_difference_in_changes_between_members_as_percent_of_their_mean_size": 4.7}}}, {"quantity": "the threshold at 0 K of dissociative attachment, with the electron on what remains, in eV", "methods_and_checks": ["A threshold is the least energy that an electron has to bring for the parts at rest, with no barrier or resonance calculated, and a negative one means that the step gives out energy. Single points in PySCF, in a triple-zeta basis with diffuse functions (quadruple zeta for CCSD(T)), on ωB97X-D3(BJ) structures, with a shared spin–orbit shift and, unless the value is vertical, zero-point energy. A member may never have been made. Each ion has the lowest form that any start reached. Other isomers weren't searched for, and may lie lower. Thresholds of attachment aren't checked against measurements."], "members": [{"member": "e⁻ + LaH(OEt)2 → LaH(OEt)⁻ + OEt (X = H)", "note": "In the reference determinant of CCSD(T), LaH(OEt)⁻ is a mixture of spins (⟨S²⟩ is 0.36, against 0.00 for a pure singlet), which makes CCSD(T) less sure. OEt keeps 1 imaginary mode, of up to 64i cm⁻¹, which pushing the atoms that way didn't remove.", "ωB97M-V": 4.14, "PBE0-D3(BJ)": 3.94, "r²SCAN-D4": 3.88, "B2GP-PLYP-D3(BJ)": 4.12, "CCSD(T)": 4.02}, {"member": "e⁻ + La(NH2)(OEt)2 → La(NH2)(OEt)⁻ + OEt (X = NH2, amido)", "note": "OEt keeps 1 imaginary mode, of up to 64i cm⁻¹, which pushing the atoms that way didn't remove.", "ωB97M-V": 4.08, "PBE0-D3(BJ)": 3.89, "r²SCAN-D4": 3.97, "B2GP-PLYP-D3(BJ)": 4.06, "CCSD(T)": 3.93}, {"member": "e⁻ + La(OH)(OEt)2 → La(OH)(OEt)⁻ + OEt (X = OH, hydroxo)", "note": "OEt keeps 1 imaginary mode, of up to 64i cm⁻¹, which pushing the atoms that way didn't remove.", "ωB97M-V": 4.05, "PBE0-D3(BJ)": 3.86, "r²SCAN-D4": 3.95, "B2GP-PLYP-D3(BJ)": 4.03, "CCSD(T)": 3.91}, {"member": "e⁻ + La(OEt)3 → La(OEt)2⁻ + OEt (X = OEt, ethoxo)", "note": "OEt keeps 1 imaginary mode, of up to 64i cm⁻¹, which pushing the atoms that way didn't remove.", "ωB97M-V": 4.0, "PBE0-D3(BJ)": 3.81, "r²SCAN-D4": 3.88, "B2GP-PLYP-D3(BJ)": 3.98}], "agreement": {"margin": 0.05, "all methods": {"on_each_member's_sign": {"agree": 4, "disagree": 0}, "on_each_pair's_order": {"agree": 1, "disagree": 2, "too_close_to_tell": 3}}, "PBE0-D3(BJ) against ωB97M-V": {"on_each_member's_sign": {"agree": 4, "disagree": 0}, "on_each_pair's_order": {"agree": 3, "disagree": 0, "too_close_to_tell": 3}, "mean_difference": -0.192, "mean_absolute_difference_as_percent_of_the_mean_size": 4.7, "mean_absolute_difference_in_changes_between_members_as_percent_of_their_mean_size": 6.7}, "r²SCAN-D4 against ωB97M-V": {"on_each_member's_sign": {"agree": 4, "disagree": 0}, "on_each_pair's_order": {"agree": 1, "disagree": 2, "too_close_to_tell": 3}, "mean_difference": -0.147, "mean_absolute_difference_as_percent_of_the_mean_size": 3.6, "mean_absolute_difference_in_changes_between_members_as_percent_of_their_mean_size": 108.9}, "B2GP-PLYP-D3(BJ) against ωB97M-V": {"on_each_member's_sign": {"agree": 4, "disagree": 0}, "on_each_pair's_order": {"agree": 4, "disagree": 0, "too_close_to_tell": 2}, "mean_difference": -0.02, "mean_absolute_difference_as_percent_of_the_mean_size": 0.5, "mean_absolute_difference_in_changes_between_members_as_percent_of_their_mean_size": 0.0}, "CCSD(T) against ωB97M-V": {"on_each_member's_sign": {"agree": 3, "disagree": 0}, "on_each_pair's_order": {"agree": 2, "disagree": 0, "too_close_to_tell": 1}, "mean_difference": -0.137, "mean_absolute_difference_as_percent_of_the_mean_size": 3.3, "mean_absolute_difference_in_changes_between_members_as_percent_of_their_mean_size": 33.3}}}]}